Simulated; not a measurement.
{"formula": "Ca4NiO6", "space_group": "R-3c", "property": "large polarons", "method": {"name": "r²SCAN+U (U = 2.4 eV on Ni), by Fröhlich's model and Feynman's solution of it, from the band masses, the Born charges and the vibrations at Γ", "program": "dft", "known_error": "In our tests on six simple semiconductors and halides, the electrons' coupling lay within 20% of the value that follows from measurements in five (listed by Devreese, arXiv:cond-mat/0004497) and was half of it in CuCl (whose measured phonon we took from memory), and holes, edges of d or f bands and compounds of Pb, Bi or Po weren't tested."}, "notes": ["Masses are in electron masses, at the polar phonons' energy from each band edge, and α is the Fröhlich coupling. The model leaves out short-range forces, which can trap a carrier whatever its α.", "Here k is in the reciprocal vectors of the cell that is given.", "The remaining notes are on the crystal's structure and ground state.", "In a compound of low-spin Fe, Co or Ni without moments, the gap in r²SCAN+U can be too wide as well as too narrow."], "structure": {"cell": {"a": 9.093, "c": 11.076}, "sites": [["Ca", "6a", 0, 0, 0.25], ["Ca", "18e", 0.3714, 0, 0.25], ["Ni", "6b", 0, 0, 0], ["O", "36f", 0.0296, 0.1847, 0.4005]], "relaxed_in": "r²SCAN+U (U = 2.4 eV on Ni)", "starting_structure": "a guess, made by putting other elements into another crystal's structure, and relaxing or resizing it with learned potentials"}, "values": {"electron_frohlich_coupling": 3.35, "electron_polaron_binding_meV": 206, "electron_polaron_mass_m_e": null, "hole_frohlich_coupling": 5.12, "hole_polaron_binding_meV": 320, "hole_polaron_mass_m_e": null, "mean_longitudinal_polar_phonon_meV": 58}, "ground_state": {"method": "r²SCAN+U", "program": "dft", "energy_above_hull_meV_per_atom": 4, "magnetic_order": "none"}, "notes_on_the_results": {"notes": ["ε∞ is 4.96 and ε₀ is 15.8, and 1/ε∞ − 1/ε₀, as a mean over directions, is 0.138. The longitudinal polar modes that screen most lie between 36 and 76 meV.", "Electrons, at Γ: the conductivity mass is 2.7, and α uses ⟨√m⟩² = 2.5, over 2 bands. Summed over the polar modes, α is 3.35, and with a mean phonon of 59 meV the length √(ħ/2mω) is 5.1 Å. The polaron is bound by 206 meV, and its mass is 6.2. With the band's anisotropy, the coupling adds to the polaron's mass, to first order, as α = 3.74 would in a round band. The bands' mixing, which is left out, would make the polaron heavier. By direction and band, the masses run from about 1.3 to 9.1 or more, so one mass stands for them only roughly. So heavy a carrier, with so short a length, may really be a small polaron, which this model doesn't describe. The band is no ellipsoid, and by a rough estimate its warping could change the polaron's mass by over a fifth. So the polaron's mass counts as no value.", "Holes, at the zone-boundary point k = (0.5, 0.5, 0): the conductivity mass is 7.7, and α uses ⟨√m⟩² = 5.6. Summed over the polar modes, α is 5.12, and with a mean phonon of 58 meV the length √(ħ/2mω) is 3.4 Å. The polaron is bound by 320 meV, and its mass is 45. With the band's anisotropy, the coupling adds to the polaron's mass, to first order, as α = 6.27 would in a round band. By direction and band, the masses run from about 2.8 to 15 or more, so one mass stands for them only roughly. The polaron's mass counts as no value, since at so strong a coupling it rises steeply with any error in α, and the carrier may trap itself. Many carriers would lie further from the edge than the band was followed, so the conductivity mass and the polaron's mass are rough.", "Each band within 0.12 eV of an edge is calculated out to 0.4 Å⁻¹ from it, and interpolated smoothly between the calculated directions. The conductivity mass is from the carriers' mean squared speed in those bands, by Boltzmann's weights. Their kT is set to two fifths of the phonons' energy, so that a parabolic band's current would be carried at that energy.", "For the coupling and the range of masses, a band is taken as a parabola in each direction, which understates α and the polaron's mass where it flattens further out. Where it doesn't reach the phonons' energy, the parabola is fitted where it comes nearest to that, and is rough. In the coupling, a split-off band counts by its Boltzmann factor at 300 K, or is left out if it's over 0.04 eV away and flat in some direction. A polaron's mass is the conductivity mass times the factor that Feynman's whole solution gives for the ellipsoid that best fits its band."]}, "run_times": {"this_property": ["r²SCAN+U DFPT Γ-point phonons, permittivity and Born charges with their ground state (22 atoms, 54 k-points, 288-point k-mesh for the field's response in a reduced basis): 4.8 min on 16 vCPUs (AMD EPYC).", "r²SCAN+U single point with band energies, 2 runs (22 atoms, 128 k-points): 7 s (bands at 56 k-points) and 9 s (bands at 105 k-points) on 16 vCPUs (AMD EPYC).", "Together these used 80 vCPU-minutes."]}}